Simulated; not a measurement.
{"series": "Wet etching of Si(OH)₃–SbH₂, with 3 further water molecules", "what_changes": "the etchant", "about": "These values are gathered from the members' own records, and the series may have further members that aren't given here. A pair of members is compared in the methods that have both. The methods disagree on it if two put it in opposite orders, each by more than any stated margin, and it's otherwise too close to tell if one is within that margin. Signs are counted likewise. A percentage is null where the mean size is within the margin. Agreement between methods doesn't show that they're right.", "quantities": [{"quantity": "the free-energy barrier at 25 °C, in kJ/mol, as the largest rise from the separate reactants, their complex or an intermediate", "methods_and_checks": ["Each cluster is a free molecule, whose name gives the bond that breaks after a dash, or as atoms 1 and 2 of its SMILES, and one step's rate isn't a film's etch rate. The functionals' values are def2-TZVPD single points by PySCF 2.15.1, in SMD water unless another continuum is named, on B3LYP-D4's structures, which a learned potential proposed, and with B3LYP-D4's vibrations. Any CCSD(T) is Psi4 1.11's DLPNO, with MP2's correction to the basis limit and ωB97M-V's solvation. The separate reactants are the cluster alone, and the etchant with its waters, each at 1 mol/L but for water, which is pure. Every method's barrier is along the path whose top is the lowest found by ωB97M-V, though it may start from a minimum beside that path, and every method's highest free energy is on that same path, which needn't be the lowest by the other methods. These calculations missed their check against measurements. ωB97M-V's barriers are 13 kJ/mol (17%) off on average for molecules in water, and order 49 of 53 clearly different pairs rightly, but its differences are about as far off as the measured ones are large. Against films' etch rates it's 27 kJ/mol (30%) off for Si, Ge and their compounds, and 44 (54%) too low for metals' oxides. It orders only 24 of 35 clear pairs of films rightly, and wrongly makes nitride faster than silica in dilute HF, and Ge slower than Si in H₂O₂.", {"for": ["OH⁻"], "about": "Water's own path also runs in such a bath, so a barrier above water's doesn't mean that this etchant slows the step."}, {"for": ["H₂O₂, as an oxidant", "HO₂⁻, as an oxidant", "peracetic acid, as an oxidant"], "about": "In our oxidations by peroxides, ωB97M-V is on average 14 kJ/mol (about 12% of the barrier) above CCSD(T) at 100 highest saddles whose O–O is over 1.7 Å, by up to 49, but on average level with it at 292 shorter ones. So a barrier with a long O–O is probably too high, and its choice between two mechanisms with unlike O–O lengths is unreliable."}, {"for": ["H₂O₂, as an oxidant", "HO₂⁻, as an oxidant", "peracetic acid, as an oxidant"], "about": "The products' complex is the lowest oxidised form that was found, which may lie further steps beyond the last saddle."}], "members": [{"member": "water", "note": "Associative.", "ωB97M-V": 60.5, "PBE0-D3(BJ)": 61.8, "r²SCAN-D4": 57.0, "LC-ωPBE-D3(BJ)": 68.5, "ωB97M-V in C-PCM": 58.6}, {"member": "OH⁻", "note": "Associative.", "ωB97M-V": 51.2, "PBE0-D3(BJ)": 57.8, "r²SCAN-D4": 53.3, "LC-ωPBE-D3(BJ)": 54.4, "ωB97M-V in C-PCM": 53.5}, {"member": "HF", "note": "Associative.", "ωB97M-V": 54.2, "PBE0-D3(BJ)": 54.1, "r²SCAN-D4": 46.5, "LC-ωPBE-D3(BJ)": 59.0, "ωB97M-V in C-PCM": 65.6}, {"member": "F⁻", "note": "Associative.", "ωB97M-V": 36.8, "PBE0-D3(BJ)": 44.5, "r²SCAN-D4": 34.4, "LC-ωPBE-D3(BJ)": 46.3, "CCSD(T)": 43.3, "ωB97M-V in C-PCM": 36.9}, {"member": "HF₂⁻", "note": "Associative.", "ωB97M-V": 63.0, "PBE0-D3(BJ)": 63.8, "r²SCAN-D4": 55.6, "LC-ωPBE-D3(BJ)": 67.4, "ωB97M-V in C-PCM": 55.2}, {"member": "H₂O₂, as an oxidant", "note": "Oxidation in several steps.", "ωB97M-V": 102.0, "PBE0-D3(BJ)": 82.9, "r²SCAN-D4": 53.6, "LC-ωPBE-D3(BJ)": 120.3, "ωB97M-V in C-PCM": 97.8}, {"member": "HO₂⁻, as an oxidant", "note": "Oxidation in several steps.", "ωB97M-V": 36.2, "PBE0-D3(BJ)": 43.2, "r²SCAN-D4": 39.0, "LC-ωPBE-D3(BJ)": 43.4, "ωB97M-V in C-PCM": 35.3}, {"member": "peracetic acid, as an oxidant", "note": "Oxidation in one step.", "ωB97M-V": 74.1, "LC-ωPBE-D3(BJ)": 77.7, "ωB97M-V in C-PCM": 78.9}]}, {"quantity": "the path's highest free energy above the separate reactants at 25 °C, in kJ/mol", "methods_and_checks": ["Each cluster is a free molecule, whose name gives the bond that breaks after a dash, or as atoms 1 and 2 of its SMILES, and one step's rate isn't a film's etch rate. The functionals' values are def2-TZVPD single points by PySCF 2.15.1, in SMD water unless another continuum is named, on B3LYP-D4's structures, which a learned potential proposed, and with B3LYP-D4's vibrations. Any CCSD(T) is Psi4 1.11's DLPNO, with MP2's correction to the basis limit and ωB97M-V's solvation. The separate reactants are the cluster alone, and the etchant with its waters, each at 1 mol/L but for water, which is pure. Every method's barrier is along the path whose top is the lowest found by ωB97M-V, though it may start from a minimum beside that path, and every method's highest free energy is on that same path, which needn't be the lowest by the other methods. These calculations missed their check against measurements. ωB97M-V's barriers are 13 kJ/mol (17%) off on average for molecules in water, and order 49 of 53 clearly different pairs rightly, but its differences are about as far off as the measured ones are large. Against films' etch rates it's 27 kJ/mol (30%) off for Si, Ge and their compounds, and 44 (54%) too low for metals' oxides. It orders only 24 of 35 clear pairs of films rightly, and wrongly makes nitride faster than silica in dilute HF, and Ge slower than Si in H₂O₂.", {"for": ["OH⁻"], "about": "Water's own path also runs in such a bath, so a barrier above water's doesn't mean that this etchant slows the step."}, {"for": ["H₂O₂, as an oxidant", "HO₂⁻, as an oxidant", "peracetic acid, as an oxidant"], "about": "In our oxidations by peroxides, ωB97M-V is on average 14 kJ/mol (about 12% of the barrier) above CCSD(T) at 100 highest saddles whose O–O is over 1.7 Å, by up to 49, but on average level with it at 292 shorter ones. So a barrier with a long O–O is probably too high, and its choice between two mechanisms with unlike O–O lengths is unreliable."}, {"for": ["H₂O₂, as an oxidant", "HO₂⁻, as an oxidant", "peracetic acid, as an oxidant"], "about": "The products' complex is the lowest oxidised form that was found, which may lie further steps beyond the last saddle."}], "members": [{"member": "water", "ωB97M-V": 60.5, "PBE0-D3(BJ)": 61.8, "r²SCAN-D4": 57.0, "LC-ωPBE-D3(BJ)": 68.5, "ωB97M-V in C-PCM": 58.6}, {"member": "OH⁻", "ωB97M-V": 37.7, "PBE0-D3(BJ)": 41.6, "r²SCAN-D4": 33.7, "LC-ωPBE-D3(BJ)": 44.3, "ωB97M-V in C-PCM": 29.4}, {"member": "HF", "ωB97M-V": 54.2, "PBE0-D3(BJ)": 54.1, "r²SCAN-D4": 46.5, "LC-ωPBE-D3(BJ)": 59.0, "ωB97M-V in C-PCM": 65.6}, {"member": "F⁻", "ωB97M-V": 36.8, "PBE0-D3(BJ)": 44.5, "r²SCAN-D4": 34.4, "LC-ωPBE-D3(BJ)": 46.3, "CCSD(T)": 43.3, "ωB97M-V in C-PCM": 32.8}, {"member": "HF₂⁻", "ωB97M-V": 63.0, "PBE0-D3(BJ)": 63.8, "r²SCAN-D4": 55.6, "LC-ωPBE-D3(BJ)": 67.4, "ωB97M-V in C-PCM": 55.2}, {"member": "H₂O₂, as an oxidant", "ωB97M-V": 102.0, "PBE0-D3(BJ)": 82.9, "r²SCAN-D4": 53.6, "LC-ωPBE-D3(BJ)": 120.3, "ωB97M-V in C-PCM": 97.8}, {"member": "HO₂⁻, as an oxidant", "ωB97M-V": 34.3, "PBE0-D3(BJ)": 37.0, "r²SCAN-D4": 31.0, "LC-ωPBE-D3(BJ)": 42.5, "ωB97M-V in C-PCM": 25.7}, {"member": "peracetic acid, as an oxidant", "ωB97M-V": 74.1, "LC-ωPBE-D3(BJ)": 77.7, "ωB97M-V in C-PCM": 78.9}]}, {"quantity": "the free energy of the whole reaction with the neutral reagent, between separate molecules with no explicit water at 25 °C, in kJ/mol", "methods_and_checks": ["Each cluster is a free molecule, whose name gives the bond that breaks after a dash, or as atoms 1 and 2 of its SMILES, and one step's rate isn't a film's etch rate. The functionals' values are def2-TZVPD single points by PySCF 2.15.1, in SMD water unless another continuum is named, on B3LYP-D4's structures, which a learned potential proposed, and with B3LYP-D4's vibrations. Any CCSD(T) is Psi4 1.11's DLPNO, with MP2's correction to the basis limit and ωB97M-V's solvation. The separate reactants are the cluster alone, and the etchant with its waters, each at 1 mol/L but for water, which is pure.", "Against eight measured equilibria, ωB97M-V's net reactions are 28 kJ/mol (109%) too favourable for the four in which HF replaces a borate's OH, and 6 (47%) off on average for the rest.", {"for": ["HF"], "about": "Against the NBS tables (Wagman et al., J. Phys. Chem. Ref. Data 11, Suppl. 2, 1982), ωB97M-V in SMD hydrates a lone HF 14 kJ/mol (43%) too weakly, and a water 4 kJ/mol (16%) too strongly, which by itself makes the side with HF too high."}], "members": [{"member": "water", "ωB97M-V": -97.0, "PBE0-D3(BJ)": -81.3, "r²SCAN-D4": -94.4, "LC-ωPBE-D3(BJ)": -88.8, "CCSD(T)": -93.6, "ωB97M-V in C-PCM": -101.3}, {"member": "HF", "ωB97M-V": -131.2, "PBE0-D3(BJ)": -114.1, "r²SCAN-D4": -130.7, "LC-ωPBE-D3(BJ)": -121.8, "CCSD(T)": -128.7, "ωB97M-V in C-PCM": -133.1}, {"member": "H₂O₂, as an oxidant", "ωB97M-V": -435.1, "PBE0-D3(BJ)": -412.6, "r²SCAN-D4": -425.9, "LC-ωPBE-D3(BJ)": -429.1, "CCSD(T)": -444.3, "ωB97M-V in C-PCM": -425.6}, {"member": "peracetic acid, as an oxidant", "ωB97M-V": -438.5, "PBE0-D3(BJ)": -413.6, "r²SCAN-D4": -419.7, "LC-ωPBE-D3(BJ)": -433.5, "CCSD(T)": -444.9, "ωB97M-V in C-PCM": -427.0}], "agreement": {"margin": 4.0, "all methods": {"on_each_member's_sign": {"agree": 4, "disagree": 0}, "on_each_pair's_order": {"agree": 5, "disagree": 1}}, "PBE0-D3(BJ) against ωB97M-V": {"on_each_member's_sign": {"agree": 4, "disagree": 0}, "on_each_pair's_order": {"agree": 5, "disagree": 0, "too_close_to_tell": 1}, "mean_difference": 20.0, "mean_absolute_difference_as_percent_of_the_mean_size": 7.3, "mean_absolute_difference_in_changes_between_members_as_percent_of_their_mean_size": 2.5}, "r²SCAN-D4 against ωB97M-V": {"on_each_member's_sign": {"agree": 4, "disagree": 0}, "on_each_pair's_order": {"agree": 5, "disagree": 0, "too_close_to_tell": 1}, "mean_difference": 7.78, "mean_absolute_difference_as_percent_of_the_mean_size": 2.8, "mean_absolute_difference_in_changes_between_members_as_percent_of_their_mean_size": 4.6}, "LC-ωPBE-D3(BJ) against ωB97M-V": {"on_each_member's_sign": {"agree": 4, "disagree": 0}, "on_each_pair's_order": {"agree": 5, "disagree": 0, "too_close_to_tell": 1}, "mean_difference": 7.15, "mean_absolute_difference_as_percent_of_the_mean_size": 2.6, "mean_absolute_difference_in_changes_between_members_as_percent_of_their_mean_size": 1.2}, "CCSD(T) against ωB97M-V": {"on_each_member's_sign": {"agree": 4, "disagree": 0}, "on_each_pair's_order": {"agree": 5, "disagree": 0, "too_close_to_tell": 1}, "mean_difference": -2.42, "mean_absolute_difference_as_percent_of_the_mean_size": 2.0, "mean_absolute_difference_in_changes_between_members_as_percent_of_their_mean_size": 3.5}, "ωB97M-V in C-PCM against ωB97M-V": {"on_each_member's_sign": {"agree": 4, "disagree": 0}, "on_each_pair's_order": {"agree": 5, "disagree": 0, "too_close_to_tell": 1}, "mean_difference": 3.7, "mean_absolute_difference_as_percent_of_the_mean_size": 2.5, "mean_absolute_difference_in_changes_between_members_as_percent_of_their_mean_size": 4.4}}}]}